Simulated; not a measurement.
{"formula": "MgHgSeS", "space_group": "R3m", "property": "large polarons", "method": {"name": "r²SCAN+rVV10, by Fröhlich's model and Feynman's solution of it, from the band masses, the Born charges and the vibrations at Γ, with the response to a field in r²SCAN", "program": "dft", "known_error": "In our tests on six simple semiconductors and halides, the electrons' coupling lay within 20% of the value that follows from measurements in five (listed by Devreese, arXiv:cond-mat/0004497) and was half of it in CuCl (whose measured phonon we took from memory), and holes, edges of d or f bands and compounds of Pb, Bi or Po weren't tested."}, "notes": ["Spin–orbit coupling is left out. Where an edge is made of the levels of Hg or Se, other than s levels, it can change that carrier's mass severalfold, and the other values change with the mass.", "Masses are in electron masses, at the polar phonons' energy from each band edge, and α is the Fröhlich coupling. The model leaves out short-range forces, which can trap a carrier whatever its α.", "The remaining notes are on the crystal's structure and ground state.", "Without spin–orbit coupling, a narrow gap in r²SCAN+rVV10 of a compound of Sb, Te, Hg or Tl can be too wide as well as too narrow."], "caution": "Some of these results are doubtful; see the notes after them.", "values": {"electron_frohlich_coupling": null, "electron_polaron_binding_meV": null, "electron_polaron_mass_m_e": null, "hole_frohlich_coupling": null, "hole_polaron_binding_meV": null, "hole_polaron_mass_m_e": null, "mean_longitudinal_polar_phonon_meV": null}, "structure": {"cell": {"a": 4.172, "c": 20.421}, "sites": [["Mg", "3a", 0, 0, 0], ["Hg", "3a", 0, 0, 0.4888], ["Se", "3a", 0, 0, 0.8739], ["S", "3a", 0, 0, 0.3639]], "relaxed_in": "r²SCAN+rVV10", "starting_structure": "a calculated one from the Alexandria database"}, "ground_state": {"method": "r²SCAN+rVV10", "program": "dft", "energy_above_hull_meV_per_atom": 99, "magnetic_order": "none"}, "notes_on_the_results": {"notes": ["A polar vibration is so soft that the coupling depends on small errors in the forces. The lowest polar one lies at 38 cm⁻¹, and its kinetic energy is 45% S, 35% Mg and 20% Hg. Adding (2.5 meV)² to the square of each vibration's energy changes the coupling by more than our limit of 8%.", "ε∞ is 6.60 and ε₀ is 12.4, and 1/ε∞ − 1/ε₀, as a mean over directions, is 0.0704. The longitudinal polar modes that screen most lie between 5 and 43 meV. One mean stands for them only roughly. Of all this, only ε∞ counts as a value.", "Electrons, at Γ: the conductivity mass is 0.10, and α uses ⟨√m⟩² = 0.10. Summed over the polar modes, α is 0.59, and with a mean phonon of 23 meV the length √(ħ/2mω) is 40.3 Å. The polaron is bound by 13.6 meV, and its mass is 0.11. None of these numbers for the electrons counts as a value, since they rest on that soft vibration.", "Holes, at Γ: the conductivity mass is 0.73, and α uses ⟨√m⟩² = 0.66, over 2 bands. Summed over the polar modes, α is 1.46, and with a mean phonon of 24 meV the length √(ħ/2mω) is 15.5 Å. The polaron is bound by 35.6 meV, and its mass is 1.0. With the band's anisotropy, the coupling is taken to add to the polaron's mass as α = 1.76 would in a round band. By direction and band, the masses run from about 0.088 to 7.6 or more, so one mass stands for them only roughly. None of these numbers for the holes counts as a value, since they rest on that soft vibration.", "With so narrow a calculated gap, ε∞ and a light band's mass can be far off, and the polarons' values with them."]}, "run_times": {"this_property": ["r²SCAN+rVV10 finite-difference Γ-point phonons with their ground state, 2 runs (4 atoms): 36 s (392 k-points) and 77 s (1,372 k-points) on 16 vCPUs (AMD EPYC).", "r²SCAN DFPT permittivity and Born charges with their ground state (4 atoms, 392 k-points, further k-points of its own for the field's response): 20 s on 16 vCPUs (AMD EPYC).", "r²SCAN+rVV10 single point with band energies (4 atoms, 256 k-points, bands at 56 k-points): 33 s on 4 vCPUs (AMD EPYC).", "Together these used 38 vCPU-minutes."]}}